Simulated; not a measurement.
{"formula": "BaPdZn11", "space_group": "C2/m", "property": "optical response and colour of a metal", "method": {"name": "r²SCAN", "program": "dft", "known_error": "In our tests on 21 metals, its reflectance near 633 nm missed the measured one by 4 percentage points in the median, but by 19 to 28 in copper, TiN and AuAl₂, and in an earlier test by 38 in VN."}, "notes": ["The spectrum is that of independent particles, without local fields or spin–orbit coupling. The free electrons' damping isn't calculated, but taken as 0.1 eV. The transitions between bands are smeared by 0.1 eV, and their lifetimes, which would smooth peaks and dips, are left out.", "A reflectance is a flat surface's at normal incidence, and the colour is that of its mirror reflection in daylight. They and ε are means over polarisations. The film is free-standing and has that mean ε, and the sunlight is AM1.5G. The sphere is far smaller than the wavelength, and a value for a range is a mean over photon energy.", "The lowest plasmon is taken as the first energy at which ε₁ rises through zero with an ε₂ under 2, or under 5 if that zero is sharp. The strongest peak of energy loss can lie far higher. Over 8 eV ε₁ often grazes zero, so the plasmon can be many eV wide, and another zero could have counted. Its energy hasn't been tested against measurement."], "structure": {"cell": {"a": 5.056, "b": 13.145, "c": 7.004, "beta": 110.99}, "sites": [["Ba", "2a", 0, 0, 0], ["Pd", "2d", 0, 0.5, 0.5], ["Zn", "2c", 0, 0, 0.5], ["Zn", "4e", 0.25, 0.25, 0], ["Zn", "8j", 0.1218, 0.3763, 0.2462], ["Zn", "8j", 0.1851, 0.1775, 0.3602]], "relaxed_in": "r²SCAN", "starting_structure": "a calculated one from the Alexandria database"}, "values": {"unscreened_plasma_energy_of_free_electrons_eV": 5.21, "least_unscreened_plasma_energy_over_polarisations_eV": 4.46, "polarisation_of_plasmon_and_onset": "in the direction in which the crystal conducts best", "lowest_plasmon_eV": 11.43, "interband_onset_eV": null, "reflectance_percent": {"450 nm": 69, "550 nm": 71, "633 nm": 70, "650 nm": 70}, "permittivity_at_633_nm": {"ε1": -14, "ε2": 25}, "interband_ε2": {"0.5 eV": 114, "0.75 eV": 63, "1 eV": 45, "1.25 eV": 38, "1.5 eV": 31, "2 eV": 25, "3 eV": 11, "5 eV": 4.1}, "plasmonic_quality_−ε1/ε2_at_633_nm": 0.55, "colour_CIELAB": {"L*": 87, "a*": -1, "b*": 1, "C*": 1}, "sunlight_absorbed_by_an_opaque_piece_percent": 26, "daylight_through_a_10_nm_film_percent": 18, "width_of_hyperbolic_range_eV": 0.0, "absorption_of_a_small_sphere_in_water_um2_per_um3": {"400 to 700 nm": 12, "700 to 1350 nm": 3.1}, "mean_interband_ε2_from_800_to_2500_nm": 52}, "ground_state": {"method": "r²SCAN", "program": "dft", "energy_above_hull_meV_per_atom": 98, "magnetic_order": "none"}, "notes_on_the_results": {"notes": ["The free electrons' plasma energy is 5.21 eV (6.2 at 6° from a, 4.9 nearly perpendicular to the ab plane and 4.5 along b). The plasmon is given for light polarised in the direction in which the crystal conducts best. With the transitions between bands, the lowest plasmon lies at 11.43 eV, where that polarisation's ε₁ rises through zero and ε₂, with the free electrons' part, is 0.99.", "For light polarised in the direction in which the crystal conducts best, the ε₂ of the transitions between bands is already over 1 at 0.3 eV, the lowest energy that is looked at, so no onset is given. A clear window, in which it stays under 1 just above the plasmon, is looked for only where the plasmon lies under 5 eV.", "At 633 nm, depending on the polarisation, the reflectance runs from 67 to 74%, a contrast of 7 points.", "The absorption of a small sphere of it in water has no strong, clear peak between 0.5 and 5 eV, but rises to 122 μm² per μm³ by 5 eV. The sphere's plasmon needs ε₁ near −3.5 and a small ε₂."]}, "run_times": {"this_property": ["r²SCAN single point with independent-particle optics (13 atoms, 324 k-points, 157 bands, k·p interpolation between the k-points): 64 s on 16 vCPUs (AMD EPYC)."]}}